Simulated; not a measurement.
{"formula": "B4C", "space_group": "R-3m", "property": "a structure, formation energy and energy above competing phases from up to four learned potentials", "method": {"name": "a look by learned potentials, starting from the crystal as relaxed in r²SCAN", "program": "UPET 0.3.1; MACE 0.3.16; ASE 3.30", "run_in": "the learned potential PET-MAD", "as_run": ["Learned potentials relaxed the crystal again, with its symmetry kept, so the structure and all values here come from their relaxations and not from DFT's. They give no moments and no gap. This is PET-MAD's structure."], "in_general": "Up to four learned potentials, and not DFT, relax the crystal, its elements and its likeliest competing phases: PET-MAD 1.6 and PET-OMATPES, which learned r²SCAN, and PET-OMat and MACE-MPA-0, which learned PBE. The first that suits it gives the values. None has dispersion or tells magnetic orders apart. For nine in ten dense, nonmagnetic crystals, volume was within 1% of r²SCAN's, and energy above competing phases within 25 meV per atom. ASE relaxes each structure, and our own scripts compare their energies. A gas is taken as a solid, with a fixed correction to r²SCAN's gas in the potentials that learned that functional.", "caveats": ["This is the ideal B₁₂(CCC) structure that was first published. Real boron carbide has mostly B₁₁C icosahedra and C–B–C chains, and a model of that is calculated apart."]}, "notes": ["potential | learned from | space group | volume (Å³ per atom) | formation energy (eV per atom) | height above the lowest mixture (meV per atom) | height above the formula's lowest other listed structure (meV per atom)", "Fixed settings of the potentials' relaxations of a crystal and its competing phases, unless a run says otherwise: BFGS moves the atoms and the cell together, in steps of up to 0.15 Å, until the forces are under 0.003 eV/Å or ten energies in a row lie within 0.04 meV per atom. It stops after 300 steps, or fewer in a cell of over 20 atoms, and has then settled only if its energy moved by under 2 meV per atom in the last fifth of those steps."], "caution": "Some of these results are doubtful; see the notes after them.", "values": {"volume_in_a_learned_potential_at_its_own_relaxed_structure_in_Å³_per_atom": 7.36, "formation_energy_in_a_learned_potential_at_its_own_relaxed_structures_in_eV_per_atom": -0.059, "energy_above_competing_phases_in_a_learned_potential_at_its_own_relaxed_structures_in_meV_per_atom": 61}, "structure": {"cell": {"a": 5.632, "c": 12.076}, "sites": [["B", "18h", 0.1079, 0.8921, 0.3861], ["B", "18h", 0.166, 0.834, 0.1404], ["C", "3a", 0, 0, 0], ["C", "6c", 0, 0, 0.1098]], "relaxed_in": "r²SCAN", "starting_structure": "a calculated one from the Materials Project"}, "notes_on_the_results": {"notes": ["Learned potentials relaxed the crystal again, with its symmetry kept, so the structure and all values here come from their relaxations and not from DFT's. They give no moments and no gap. This is PET-MAD's structure.", "Relaxed B₄C: space group R-3m, 15 atoms in the primitive cell, 7.36 Å³ per atom, 2.49 g/cm³", "{\"group\": \"R-3m\", \"cell\": {\"a\": 5.624, \"c\": 12.098}, \"sites\": [[\"B\", \"18h\", 0.1082, 0.8918, 0.386], [\"B\", \"18h\", 0.1659, 0.8341, 0.1402], [\"C\", \"3a\", 0, 0, 0], [\"C\", \"6c\", 0, 0, 0.1095]]}", "Neighbours: B1 has 6 B at 1.71 to 1.82 Å. B2 has 1 C at 1.66 Å and 5 B (2 at 1.75, 2 at 1.78 and 1 at 1.79 Å). C1 has 2 C at 1.33 Å (180° apart). C2 has 1 C at 1.33 Å and 3 B at 1.66 Å.", "PET-MAD | r²SCAN | R-3m | 7.36 | −0.059 | 44 | 61", "PET-OMATPES | r²SCAN | R-3m | 7.38 | −0.042 | 43 | 84", "PET-OMat | PBE | R-3m | 7.43 | 0.004 | 86 | 78", "MACE-MPA-0 | PBE | R-3m | 7.42 | −0.029 | 66 | 16", "Each potential's energies are on its own scale. It relaxed the elements too, and the listed phases that were likeliest to compete: 2 compounds of other formulas and one other structure of this formula. In PET-MAD the energy above these competing phases is 61 meV per atom, which is the height above the lowest other listed structure.", "In each potential, the lowest mixture is 92% B₁₃C₂ (from the Materials Project, space group R-3m) and 8% elemental C (space group P6_3/mmc), by atoms. In each potential, the formula's lowest other listed structure is B₄C (from the Materials Project, space group Cm).", "The two that learned PBE differ by over 40 meV per atom in a height, although their atoms are arranged alike, so at least one of them is far off here.", "Relaxing the crystal took 12 steps in PET-MAD, 10 steps in PET-OMATPES (from PET-MAD's result), 11 steps in PET-OMat and 11 steps in MACE-MPA-0."]}, "run_times": {"this_calculation": ["The learned potentials MACE-MPA-0, PET-MAD, PET-OMat and PET-OMATPES, relaxation in each, 7 runs: from 24 s (4 atoms) to 69 s (28 atoms) on 4 vCPUs (AMD EPYC), summing to 4.4 min."]}}